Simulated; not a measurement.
{"formula": "CuInHfSe4", "space_group": "Imma", "property": "effective masses", "method": {"name": "r²SCAN without spin–orbit coupling or phonons, as the bare bands' conductivity masses, averaged over each edge's carriers at 300 K", "program": "The DFT code and BoltzTraP2 26.3.1"}, "notes": ["A carrier's mass is the harmonic mean over directions.", "The distance to the next band is the least at one k-point, among the states within 0.1 eV of the edge.", "Spin–orbit coupling on its heavy atoms can change the masses markedly.", "The remaining notes are on the crystal's structure and ground state.", "r²SCAN puts Cu's and Ag's filled d levels too high, so such a compound's gap is typically 0.6 to 1.1 eV too narrow, and can close."], "caution": "Some of these results are doubtful; see the notes after them.", "values": {"electron_mass_mₑ": 0.3, "electron_masses_by_direction_mₑ": {"along a": 0.2, "along b": 0.33, "along c": 0.54}, "electron_density_of_states_mass_mₑ": 0.29, "effective_density_of_conduction_states_at_300_K_per_cm3": 3.9e+18, "conduction_bottom_at": "Γ", "distance_to_the_next_conduction_band_eV": 0.34, "hole_mass_mₑ": 0.56, "hole_masses_by_direction_mₑ": {"along a": 0.29, "along c": 0.8, "along b": 1.4}, "hole_density_of_states_mass_mₑ": 0.84, "effective_density_of_valence_states_at_300_K_per_cm3": 1.9e+19, "valence_top_at": "Γ", "distance_to_the_next_valence_band_eV": 0.0}, "structure": {"cell": {"a": 7.647, "b": 7.762, "c": 11.225}, "sites": [["Cu", "4e", 0, 0.25, 0.6196], ["In", "4a", 0, 0, 0], ["Hf", "4c", 0.25, 0.25, 0.25], ["Se", "8h", 0, 0.0081, 0.2543], ["Se", "8i", 0.2476, 0.25, 0.0094]], "relaxed_in": "r²SCAN", "starting_structure": "a calculated one from the Alexandria database"}, "ground_state": {"method": "r²SCAN", "program": "dft", "energy_above_hull_meV_per_atom": 58, "magnetic_order": "none"}, "notes_on_the_results": {"notes": ["The gap of these bands, 0.33 eV, is well under HSE06's with spin–orbit coupling, 0.78, so a light band's mass is probably too light."], "on_the_method": {"known_error": "These bands' gap is far from HSE06's, which our tests don't cover, and a light band's mass can then be off by a factor of two or more."}}, "run_times": {"this_property": ["r²SCAN single point with band energies, 6 runs (14 atoms, 72 k-points): from 12 s (bands at 38 k-points) to 45 s (bands at 320 k-points) on 16 vCPUs (AMD EPYC), summing to 2.8 min.", "r²SCAN single point with band energies (14 atoms, 72 k-points, bands at 1 k-point): 19 s on 4 vCPUs (AMD EPYC).", "BoltzTraP2, band interpolation and Boltzmann transport (14 atoms, 7 bands, 703 irreducible k-points): 21 s on 4 vCPUs (AMD EPYC).", "Together these used 48 vCPU-minutes."]}}